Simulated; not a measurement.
{"formula": "Bi6TaO12", "space_group": "R-3", "property": "Bader charges", "method": {"name": "r²SCAN, with Bader's analysis of the density", "program": "our DFT code", "known_error": "In our tests on over 100 crystals, our DFT code's and VASP's mean charges of an element differed by 0.01 e in the median, and by about 0.3 e at most, in perchlorates, where our DFT code's match a calculation with all the electrons."}, "notes": ["A Bader charge is not an oxidation state: in a salt it's usually smaller, and in an alloy it also counts how the atoms share the space.", "Our own script averages the atoms' charges, and gives any maximum of the density on a bond between two like atoms of a non-metal or metalloid to those atoms.", "Electrons between the atoms, as in an electride, count as an atom's unless the density has a maximum there.", "The values leave out spin–orbit coupling."], "structure": {"cell": {"a": 10.335, "c": 9.455}, "sites": [["Bi", "18f", 0.0464, 0.2412, 0.6627], ["Ta", "3a", 0, 0, 0], ["O", "18f", 0.0415, 0.1767, 0.8825], ["O", "18f", 0.0389, 0.2018, 0.3845]], "relaxed_in": "r²SCAN", "starting_structure": "a calculated one from the Alexandria database"}, "values": {"mean_charges_e": {"Bi": 1.99, "Ta": 3.01, "O": -1.24}, "mean_basin_volumes_Å3": {"Bi": 18.4, "Ta": 9.2, "O": 14.3}}, "ground_state": {"method": "r²SCAN", "program": "our DFT code", "energy_above_hull_meV_per_atom": 48, "magnetic_order": "none"}, "notes_on_the_results": {"notes": ["The remaining notes are on the crystal's structure and ground state.", "The ground state's Fermi level lies about 0.2 eV below a gap of about 3.3 eV, with 1 hole between them for every 19 atoms."]}, "run_times": {"this_property": ["Our DFT code, r²SCAN single point with Bader charges (19 atoms, 325 k-points): 11 s on 16 vCPUs (AMD EPYC)."]}}